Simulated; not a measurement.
{"formula": "YMgAl3", "space_group": "Cmcm", "property": "electric field gradients and quadrupole couplings", "method": {"name": "r²SCAN", "program": "dft", "known_error": "In our tests on 74 crystals, 83 quadrupole couplings of various elements lay typically 10% from the measured ones, and within 25% four times in five, though small ones can be far off."}, "notes": ["The gradients are for atoms at rest. Vzz is the tensor's principal value of largest size. A coupling is the size of eQVzz/h, for the isotope's tabulated quadrupole moment Q (Stone, IAEA, INDC(NDS)-0833, 2021). A site's number counts its element's sites in the structure's order."], "caution": "Some of these results are doubtful; see the notes after them.", "values": {"sites": {"Y": {"Vzz_1e21_V_per_m2": -4.42, "asymmetry": 0.28}, "Mg": {"Vzz_1e21_V_per_m2": -0.71, "asymmetry": 0.1, "isotope": "25Mg", "quadrupole_coupling_size_MHz": 3.41, "highest_NQR_line_MHz": 1.02}, "Al1": {"Vzz_1e21_V_per_m2": 1.76, "asymmetry": 0.7, "Vzz_axis": "along a", "isotope": "27Al", "quadrupole_coupling_size_MHz": 6.26, "highest_NQR_line_MHz": 1.74}, "Al2": {"Vzz_1e21_V_per_m2": 2.0, "asymmetry": 0.4, "Vzz_axis": "along a", "isotope": "27Al", "quadrupole_coupling_size_MHz": 7.08, "highest_NQR_line_MHz": 2.06}, "Al3": {"Vzz_1e21_V_per_m2": 2.65, "asymmetry": 0.48, "Vzz_axis": "along a", "isotope": "27Al", "quadrupole_coupling_size_MHz": 9.39, "highest_NQR_line_MHz": 2.7}}}, "structure": {"cell": {"a": 3.472, "b": 26.588, "c": 4.471}, "sites": [["Y", "4c", 0, 0.0744, 0.25], ["Mg", "4c", 0, 0.7851, 0.25], ["Al", "4c", 0, 0.3756, 0.25], ["Al", "4c", 0, 0.4752, 0.25], ["Al", "4c", 0, 0.6776, 0.25]], "relaxed_in": "r²SCAN", "starting_structure": "a calculated one from the Alexandria database"}, "ground_state": {"method": "r²SCAN", "program": "dft", "energy_above_hull_meV_per_atom": 82, "magnetic_order": "none"}, "notes_on_the_results": {"notes": ["By Löwdin's projections, Al1's p orbital along the axis of Vzz holds 0.80 electrons, and the two across it 0.81 each on average; Al2's p orbital along the axis of Vzz holds 0.74 electrons, and the two across it 0.78 each on average; Al3's p orbital along the axis of Vzz holds 0.83 electrons, and the two across it 1.01 each on average. These counts move charge from anions to cations, so they compare only between sites with like neighbours, and to about 0.03 electron. In our tests an imbalance of under 0.2 electron followed the gradient poorly.", "At Y and Mg, a coarser mesh of k-points may change the gradient by up to a quarter, or by 0.04 × 10²¹ V/m² where it is small."]}, "run_times": {"this_property": ["r²SCAN single point with electric field gradients, 2 runs (10 atoms): 10 s (960 k-points) and 13 s (2,250 k-points) on 16 vCPUs.", "r²SCAN single point (10 atoms, 540 k-points): 15 s on 16 vCPUs (Intel Xeon).", "Together these used 10 vCPU-minutes."]}}